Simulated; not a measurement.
{"film": "amorphous In–Ga–Zn oxide (In:Ga:Zn = 2:1:2)", "defect": "one added H", "method": "Plane-wave PAW DFT in VASP 6.6.1, with the potentials In_d, Ga_d_GW, Zn, O and H, at 450 eV, in a periodic amorphous cell of about 72 metal atoms, made self-consistent at the one k-point (¼, ¼, ¼). Each run begins with a rough one in PBEsol, which in a charged cell gives a BRMIX warning, as it starts from neutral atoms. Every run is a single point at a structure that r²SCAN relaxed in our DFT code, in a cell that a learned potential had quenched. A defect's structure is a minimum from a search about one site. It needn't be the lowest there, nor its charge the stable one. The cell has one defect for about 100 O, and a uniform background cancels any charge. Its O are matched to the perfect film's by the least movement, which also names any vacant site, and a distance from the defect is from the nearest of that site and its H. The O K edge is the absorption of X-rays by one O's 1s electron, in the dipole approximation, as the mean of three polarisations. The cell is made self-consistent, without spin, with a whole 1s electron or half of one taken from that O and from the cell, in the meta-GGA r²SCAN or LAK. With that density held, the empty levels are found at four special k-points. A line's energy is its level, plus the cost in total energy of the whole hole in the same functional, plus one constant for each method, which puts crystalline ZnO's highest peak at 537.6 eV, the median of seven published spectra, which span 1.1 eV. Lines are Gaussians, 1 eV wide at half height, and there are no vibrations or excitations of a second electron. Everything is for 528 to 548 eV. The edge is where the cross-section first reaches 0.25 Mb, the mean energy is weighted by it, and a peak is a maximum that stands out by 3% of the highest. An initial-state shift is the depth of r²SCAN's 1s level with no hole, less the mean in the perfect cell. For that, the levels of the half of the atoms that lie furthest from the defect are aligned with the perfect cell's. The O is the hydroxyl's, or at a vacancy the one within 4 Å whose level the vacancy changes most, up or down. It's compared with the O at the same site of the perfect film. A film's spectrum would be the mean over all its O. The initial-state shifts aren't corrected for the charged defect's periodic images or background. In, Ga and Zn count as bonded to O within 2.65, 2.35 and 2.5 Å, and to H within 2.45, 2.2 and 2.25, and H to O within 1.3.", "film's_making": "The film is modelled by 7 cubic, periodic and stoichiometric cells of 161 atoms, with no surface and no hydrogen of their own. A learned potential cooled each from a melt, at 10 K/ps from 1,900 to 700 K, at no pressure. 1 more of this film's cells was dropped for beginning to crystallise. r²SCAN relaxed the cells to zero pressure, though a cube keeps a shear stress of about 1 GPa, and aged them: it put a vacancy (neutral, and +2) or a proton at each O, or a hydride beside each metal atom, relaxed, undid that and relaxed again, and kept any form that was over 0.04 eV lower with no O–O or metal–metal bond. A wider search can still find lower ones. A sputtered or ALD film isn't made so, and its structure may differ.", "known_errors": "At three sites in r²SCAN with a whole hole, a 3×3×3 mesh in place of the four k-points changed the cross-section by 1% on average, and moved the edge and peaks by at most 0.1 eV, though a faint peak can come or go. No larger cell was tried, and no second code has repeated a spectrum.", "lab_check": "Six measured peaks of crystalline β-Ga₂O₃, In₂O₃ and Mg(OH)₂ were compared with our nearest ones. On the scale that we had fixed beforehand, from the highest peaks of ZnO and MgO, r²SCAN's with a whole hole were 1.0 eV off on average, or 30% of the peaks' spacing, which misses our bar of 15%. That matched different peaks of MgO, so after seeing the spectra we set the scale here on ZnO alone. On it the miss is 0.5 eV (15%) with a whole hole in either functional, which is no fresh test. Half a hole does as well on the oxides, but gives no separate first peak in the hydroxide. The heights weren't checked, and we found no measured spectrum of a film like these or of a defect.", "series": "O K edges: added H atoms in amorphous In–Ga–Zn oxide (In:Ga:Zn = 2:1:2)", "cell": {"name": "cell 1, site 77", "atoms_with_no_defect": "In28 Ga14 Zn28 O91", "side_Å": 12.74, "film's_density_g/cm³": 6.03}, "charge": "+1", "hydrogen_is": "a hydroxyl", "atoms_within_4_Å_of_the_defect_or_described_below,_by_their_numbers_in_this_cell,_xyz_in_Å": "H 161: 0.00 0.00 0.00; O 127: -0.14 0.27 0.93; O 153: 0.94 0.03 -1.57; In 15: 0.42 2.44 0.51; Zn 60: -2.06 0.89 1.55; In 7: 0.74 -1.79 2.00; Ga 35: 2.62 0.60 -1.09; In 3: 0.83 -1.98 -2.20; O 139: -1.41 -1.95 -1.94; Zn 69: 0.14 1.35 -2.80; O 70: -1.04 -2.63 1.34; O 81: -0.35 2.79 -1.52; O 126: 2.36 2.18 -0.12; O 88: -1.62 2.64 0.90; In 22: -2.75 -0.27 -1.99; O 77: 2.11 -2.62 0.72; Zn 61: -1.20 -3.36 -0.45; O 98: 1.44 -0.35 3.34; O 112: -3.24 1.52 -1.01; O 97: -1.53 0.75 -3.52; O 90: 3.92 -0.20 -0.01; Zn 51: -2.63 -1.97 2.15; Ga 28: -2.21 3.08 -1.08", "O": "atom 127", "is": "a hydroxyl's O", "neighbours_(and_how_many_O_each_metal_has)": "Zn at 2.11 Å (4 O), In at 2.28 Å (5 O), In at 2.48 Å (5 O); H at 0.982 Å", "from_the_defect_Å": 0.98, "in_the_perfect_film": "Zn at 2.05 Å (4 O), In at 2.16 Å (5 O), In at 2.32 Å (5 O), In at 2.32 Å (5 O)", "moved_from_there_Å": 0.68, "initial-state_shift_in_r²SCAN_eV": 0.78, "of_which_the_change_from_the_perfect_film_eV": 0.93, "absorption_in_the_perfect_film": {"cross-section_in_Mb_at_every_0.5_eV_from_528_eV": {"r²SCAN, whole hole": "0.00 0.00 0.00 0.00 0.01 0.07 0.25 0.59 0.92 1.08 1.06 0.90 0.62 0.50 0.50 0.54 0.51 0.49 0.52 0.55 0.60 0.60 0.55 0.53 0.56 0.59 0.56 0.47 0.43 0.42 0.38 0.35 0.36 0.37 0.40 0.44 0.43 0.43 0.42 0.38 0.36", "r²SCAN, half a hole": "0.00 0.00 0.00 0.01 0.05 0.15 0.31 0.54 0.94 1.28 1.29 0.99 0.74 0.64 0.65 0.69 0.64 0.60 0.61 0.65 0.69 0.68 0.66 0.67 0.70 0.70 0.62 0.56 0.55 0.50 0.46 0.45 0.44 0.45 0.47 0.47 0.49 0.49 0.45 0.43 0.42", "LAK, whole hole": "0.00 0.00 0.00 0.00 0.02 0.09 0.31 0.66 0.96 1.07 1.02 0.82 0.58 0.48 0.48 0.52 0.50 0.48 0.50 0.51 0.55 0.56 0.52 0.52 0.55 0.57 0.54 0.46 0.42 0.42 0.39 0.36 0.36 0.38 0.41 0.44 0.43 0.42 0.40 0.36 0.36"}, "peaks_in_eV_(and_Mb)": {"r²SCAN, whole hole": "532.7 (1.09), 535.6 (0.54), 538.3 (0.61), 540.5 (0.59), 545.6 (0.44)", "r²SCAN, half a hole": "532.7 (1.33), 535.5 (0.69), 540.2 (0.71), 546.3 (0.50)", "LAK, whole hole": "532.5 (1.07), 535.6 (0.53), 538.3 (0.57), 540.5 (0.57), 545.5 (0.44)"}, "edge_eV": {"r²SCAN, whole hole": 530.99, "r²SCAN, half a hole": 530.82, "LAK, whole hole": 530.9}, "mean_energy_eV": {"r²SCAN, whole hole": 538.29, "r²SCAN, half a hole": 538.28, "LAK, whole hole": 538.25}}, "absorption_with_the_defect": {"cross-section_in_Mb_at_every_0.5_eV_from_528_eV": {"r²SCAN, whole hole": "0.00 0.00 0.00 0.00 0.00 0.00 0.00 0.01 0.05 0.19 0.48 0.72 0.79 0.78 0.72 0.61 0.67 0.89 1.03 1.02 0.90 0.77 0.88 1.07 1.03 0.77 0.55 0.47 0.45 0.41 0.38 0.38 0.41 0.43 0.39 0.35 0.35 0.38 0.40 0.37 0.33", "r²SCAN, half a hole": "0.00 0.00 0.00 0.00 0.00 0.00 0.00 0.02 0.09 0.24 0.47 0.72 0.82 0.73 0.58 0.53 0.60 0.67 0.76 0.87 0.83 0.78 0.84 1.01 1.25 1.33 1.11 0.86 0.68 0.54 0.48 0.50 0.55 0.54 0.48 0.44 0.45 0.47 0.46 0.42 0.40", "LAK, whole hole": "0.00 0.00 0.00 0.00 0.00 0.00 0.00 0.01 0.04 0.17 0.47 0.73 0.81 0.80 0.74 0.63 0.67 0.88 1.04 1.03 0.89 0.72 0.78 0.98 0.98 0.77 0.56 0.46 0.45 0.43 0.40 0.38 0.40 0.43 0.39 0.35 0.34 0.37 0.40 0.38 0.34"}, "peaks_in_eV_(and_Mb)": {"r²SCAN, whole hole": "534.1 (0.79), 537.2 (1.04), 539.7 (1.09), 544.3 (0.43), 546.9 (0.40)", "r²SCAN, half a hole": "533.9 (0.82), 537.6 (0.88), 540.4 (1.34), 544.1 (0.55), 546.6 (0.48)", "LAK, whole hole": "534.1 (0.81), 537.2 (1.05), 539.7 (1.02), 544.4 (0.43), 547.1 (0.40)"}, "edge_eV": {"r²SCAN, whole hole": 532.63, "r²SCAN, half a hole": 532.52, "LAK, whole hole": 532.65}, "mean_energy_eV": {"r²SCAN, whole hole": 539.17, "r²SCAN, half a hole": 539.72, "LAK, whole hole": 539.16}}, "change_from_the_perfect_film_eV": {"edge": {"r²SCAN, whole hole": 1.63, "r²SCAN, half a hole": 1.7, "LAK, whole hole": 1.75}, "mean energy": {"r²SCAN, whole hole": 0.88, "r²SCAN, half a hole": 1.43, "LAK, whole hole": 0.91}}, "run_times": ["r²SCAN ground state, with core levels and field gradients, in VASP, 2 runs (161 to 162 atoms): 555 to 557 s each on 16 vCPUs (Intel Xeon).", "r²SCAN single point with a core hole, and its absorption at that density, in VASP, 2 runs (161 to 162 atoms): 1,795 to 2,236 s each on 16 vCPUs (Intel Xeon).", "r²SCAN single point with half a core hole, and its absorption at that density, in VASP, 2 runs (161 to 162 atoms): 1,733 to 2,639 s each on 16 vCPUs (AMD EPYC, Intel Xeon).", "LAK single point with a core hole, and its absorption at that density, in VASP, 2 runs (161 to 162 atoms): 1,892 to 2,986 s each on 16 vCPUs (AMD EPYC).", "LAK ground state, with core levels and field gradients, in VASP, 2 runs (161 to 162 atoms): 735 to 770 s each on 16 vCPUs (AMD EPYC)."]}